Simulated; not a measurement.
{"formula": "LiVCl3", "space_group": "C2/m", "property": "effective masses", "method": {"name": "r²SCAN+U without spin–orbit coupling or phonons, as the bare bands' conductivity masses, averaged over each edge's carriers at 300 K", "program": "The DFT code and BoltzTraP2 26.3.1"}, "notes": ["A carrier's mass is the harmonic mean over directions.", "The distance to the next band is the least at one k-point, among the states within 0.1 eV of the edge.", "The moments are held in their order, which a real crystal may have lost at 300 K. Another order, even of nearly the same energy, can halve or double a heavy mass.", "Values are capped at 50 mₑ. A heavier mass is only rough, and the interpolation's noise can make it far too light.", "These masses can depend strongly on the U, and with the same U two codes differed by a quarter in one of our tests. Real carriers in such a crystal may hop as small polarons, which are left out.", "Coordinates of k are in the reciprocal axes of the conventional cell.", "The remaining notes are on the crystal's structure and ground state.", "In our tests on five chlorides and bromides, the gap in r²SCAN with a U was up to 1.5 eV too narrow.", "r²SCAN+U can choose the wrong magnetic order, or give one to a crystal that really has none."], "caution": "Some of these results are doubtful; see the notes after them.", "values": {"electron_mass_mₑ": 4.8, "electron_masses_by_direction_mₑ": {"along [101]": 1.9, "along b": 12, "along [10−1]": "over 50"}, "electron_density_of_states_mass_mₑ": 11, "effective_density_of_conduction_states_at_300_K_per_cm3": 9.7e+20, "conduction_bottom_at": "near k = (0.29, 0.54, 0.21)", "distance_to_the_next_conduction_band_of_its_spin_eV": 0.1, "hole_mass_mₑ": 18, "hole_masses_by_direction_mₑ": {"along a": 14, "normal to the ab plane": 15, "along b": 42}, "hole_density_of_states_mass_mₑ": 20, "effective_density_of_valence_states_at_300_K_per_cm3": 2.2e+21, "valence_top_at": "near k = (0.46, 0.06, −0.57)", "distance_to_the_next_valence_band_of_its_spin_eV": 0.0}, "structure": {"cell": {"a": 6.422, "b": 11.018, "c": 6.511, "beta": 112.88}, "sites": [["Li", "4i", 0.1458, 0, 0.3456], ["V", "4g", 0, 0.3312, 0], ["Cl", "4i", 0.2579, 0, 0.7552], ["Cl", "8j", 0.2305, 0.3238, 0.7675]], "relaxed_in": "r²SCAN+U (U = 1 eV on V)", "starting_structure": "a calculated one from the Alexandria database"}, "ground_state": {"method": "r²SCAN+U", "program": "dft", "energy_above_hull_meV_per_atom": 23, "magnetic_order": "antiferromagnetic"}, "notes_on_the_results": {"notes": ["Electrons, whose edge lies at a point near k = (0.29, 0.54, 0.21): 1.86 mₑ along [101], 12.2 along b and 85 along [10−1], with a harmonic mean of 4.76. Their density-of-states mass, with all bands and valleys, is 11.5 mₑ. At the edge's own wavevector, the next band of its spin lies 0.25 eV higher. Among the states within 0.1 eV of the edge, that vertical distance falls to about 0.10 eV.", "A check of the slopes at some points suggests that the interpolation makes the holes about 9% too heavy."], "on_the_method": {"known_error": "We have no test on magnets or on bands as narrow as its electrons' and holes', whose masses depend strongly on the functional and the U, and whose real carriers often hop as small polarons."}}, "run_times": {"this_property": ["r²SCAN+U single point with band energies, 6 runs (10 atoms, 192 k-points, spin-polarised): from 16 s (bands at 2 k-points) to 94 s (bands at 320 k-points) on 16 vCPUs (Intel Xeon), summing to 3.9 min.", "BoltzTraP2, band interpolation and Boltzmann transport (10 atoms, 10 bands, 619 irreducible k-points): 9 s on 4 vCPUs (AMD EPYC).", "Together these used 64 vCPU-minutes."]}}